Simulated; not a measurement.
{"material": "amorphous Dy₀.₆Al₀.₄O₀.₉₁N₀.₃₉ on monolayer MoSe₂", "family": "amorphous insulators on monolayer channels", "design": {"channel": "MoSe2", "host": "Dy", "guest": "Al", "share": 0.4, "nitrogen": 0.3}, "what": "one periodic stack of amorphous Dy₀.₆Al₀.₄O₀.₉₁N₀.₃₉ and monolayer MoSe₂, with two interfaces", "formula": "Al23Dy34Mo12H8N23O55Se24", "method": "A stack is periodic, with one perfect trigonal prismatic sheet of 12 formula units between the two faces of a film of the insulator. The film was melted and quenched alone by the learned potential PET-MAD, with every mass set to 25 u, and four hydrogens on each face, which extra anions balance (two H₂O in an oxide). Restraints kept it within 21 Å, the anions apart, and each hydrogen on an anion near its face. That potential, with D3's dispersion, laid the sheet on the film and set the stack's height. Then r²SCAN+rVV10 relaxed its atoms for up to about eight steps at Γ, and r²SCAN at one other k-point lined up the sheet and the film's middle by the potentials at their atoms. The insulator's edges are medians over 6 cells of the glass alone, which PET-MAD quenched and r²SCAN relaxed. They are from PBE0 with 1/ε∞ of exact exchange, in one snapshot of PET-MAD's zero-point and 300 K vibrations. The sheet is cut from the 2H crystal, as r²SCAN+rVV10 relaxes that. Its edges are the free sheet's in HSE06, each moved as spin–orbit coupling moves r²SCAN's. The code is our DFT code, but for the crystal, the spin–orbit shifts and the glass's ε∞, which are VASP's.", "check_against_measurements": {"summary": "This method failed its check, against 20 barriers for holes by photoemission on MoS₂ and WS₂ of one or more layers. A change of insulator was 1.31 eV off (root mean square), where 0.5 was allowed and predicting no change gives 1.28. The values were 1.0 eV off, and the worst, one each of TiO₂ and ZnO, 2.5 eV. Three changes of channel on silica were 0.95 eV off, against 0.57. Six conduction edges by internal photoemission were from 0.4 eV too low to 1.4 eV too high. These figures are from before hydrogen was tethered to the anions in the melt. The channel's gap, which the barrier for electrons subtracts, is unchecked, as are the density, the permittivity and the bonds.", "properties": {}}, "known_limit": "Where our DFT code holds a lanthanide's 4f shell in the core, it uses pslibrary's PAW files with an added f projector. That projector was set by agreement with VASP, so a repeat in VASP isn't wholly independent.", "caveats": ["The barriers rest on the dipoles of the film's faces, which the potential and the assumed amount of hydrogen set, and the standard errors leave that out. The potential feels no long-range field, and nothing keeps a film unpolarised. So a stack's barriers are for the film's middle, between faces whose own can differ by 2 eV. An insulator that is grown on a sheet may meet it quite differently, and its screening of the sheet's gap isn't included.", "A stack has a gap if r²SCAN gives it over 0.3 eV at its one k-point. The others are averaged in, and the mean is unsound if they are the majority.", "The learned potential treated Dy as Y. DFT has Dy with its 4f shell in the core, so the edges leave out any 4f levels.", "By our own rule, a cell is partly crystallised if its cations' strongest Bragg peak is over half a perfect crystal's. Glassy ones have 0.15 to 0.4 of it, and some lie between.", "The hybrid's gaps of these glasses can miss those of real films by about 2 eV either way. Silica's is 9.9 eV against a measured 8.9 (Afanas'ev and Stesmans, 2000).", "The quick quench leaves defects in some films, such as molecules of water, or silicon with under four anions."], "this_stack": {"electron_barrier_ev": 2.233, "hole_barrier_ev": 0.073, "r2scan_gap_at_one_k_point_ev": 0.752}, "mean_of_all_stacks": {"electron_barrier_ev": 2.353, "hole_barrier_ev": -0.049, "percent_with_a_gap": 68.75}, "partly_crystallised": false, "strongest_bragg_peak_of_the_cations": 0.234, "closest_pair_across_without_hydrogen": {"atoms": "Se–O", "angstrom": 3.08}, "hydrogens_on_no_anion": 0, "oxygens_with_two_or_more_hydrogens": 1, "quench_ps": 14.7, "structure_from_learned_potential": {"lattice_angstrom": [[11.46, 0.0, 0.0], [-5.73, 9.924, 0.0], [0.0, 0.0, 25.936]], "sites_fractional": [["Mo", 0.1699, 0.679, 0.0507], ["Se", 0.8367, 0.3425, 0.9868], ["Se", 0.8364, 0.3423, 0.1141], ["Mo", 0.3349, 0.0083, 0.0512], ["Se", 0.0024, 0.6763, 0.987], ["Se", 0.0015, 0.6752, 0.1148], ["Mo", 0.1689, 0.1756, 0.0514], ["Se", 0.8363, 0.8426, 0.9869], ["Se", 0.8343, 0.8417, 0.1142], ["Mo", 0.3385, 0.5094, 0.05], ["Se", 0.003, 0.1748, 0.9869], ["Se", 0.0015, 0.1761, 0.1146], ["Mo", 0.5021, 0.8418, 0.0503], ["Se", 0.1713, 0.5132, 0.9877], ["Se", 0.1719, 0.5113, 0.1121], ["Mo", 0.5013, 0.3417, 0.0507], ["Se", 0.1688, 0.0088, 0.9875], ["Se", 0.1686, 0.0089, 0.1154], ["Mo", 0.6688, 0.6753, 0.0498], ["Se", 0.3339, 0.3403, 0.987], ["Se", 0.3362, 0.3432, 0.1148], ["Mo", 0.8357, 0.0091, 0.0505], ["Se", 0.5023, 0.6755, 0.9857], ["Se", 0.504, 0.6759, 0.1136], ["Mo", 0.6694, 0.1751, 0.0506], ["Se", 0.3354, 0.8428, 0.9864], ["Se", 0.3364, 0.843, 0.1148], ["Mo", 0.8356, 0.5087, 0.0505], ["Se", 0.5006, 0.1742, 0.9875], ["Se", 0.503, 0.1757, 0.1145], ["Mo", 0.0024, 0.8426, 0.0512], ["Se", 0.6684, 0.5071, 0.9864], ["Se", 0.6689, 0.509, 0.1141], ["Mo", 0.0027, 0.3418, 0.0502], ["Se", 0.669, 0.0086, 0.9866], ["Se", 0.6687, 0.0084, 0.1142], ["O", 0.0314, 0.4448, 0.3078], ["Dy", 0.7635, 0.9405, 0.4636], ["O", 0.2303, 0.6132, 0.5928], ["Al", 0.3047, 0.2503, 0.6418], ["O", 0.3605, 0.3811, 0.596], ["N", 0.9867, 0.3724, 0.671], ["O", 0.0166, 0.7401, 0.7849], ["Al", 0.9491, 0.2987, 0.2676], ["Dy", 0.3855, 0.9969, 0.4938], ["Dy", 0.691, 0.9039, 0.8065], ["O", 0.0924, 0.6497, 0.6963], ["Dy", 0.706, 0.3776, 0.5228], ["O", 0.2516, 0.9876, 0.2491], ["N", 0.7592, 0.3831, 0.4324], ["Dy", 0.2989, 0.1667, 0.7666], ["O", 0.0303, 0.9726, 0.599], ["Dy", 0.0306, 0.2016, 0.8212], ["O", 0.038, 0.4371, 0.7839], ["Dy", 0.012, 0.3228, 0.4766], ["O", 0.5751, 0.8465, 0.4134], ["Al", 0.9734, 0.088, 0.6136], ["Dy", 0.205, 0.1262, 0.2929], ["Al", 0.1649, 0.5773, 0.2624], ["Dy", 0.8511, 0.5009, 0.2947], ["O", 0.4725, 0.1789, 0.7989], ["N", 0.3154, 0.8239, 0.7497], ["Al", 0.7097, 0.2027, 0.4211], ["Dy", 0.8598, 0.7723, 0.3486], ["O", 0.3164, 0.8308, 0.4021], ["O", 0.6395, 0.9303, 0.5332], ["Al", 0.273, 0.6732, 0.4351], ["Dy", 0.508, 0.0298, 0.7609], ["O", 0.8306, 0.4669, 0.7165], ["Dy", 0.596, 0.3813, 0.8453], ["O", 0.2611, 0.4799, 0.6955], ["N", 0.5909, 0.1505, 0.6771], ["Al", 0.1481, 0.7949, 0.7396], ["Al", 0.4203, 0.7448, 0.2957], ["N", 0.5877, 0.4858, 0.5115], ["O", 0.3156, 0.763, 0.4976], ["Dy", 0.5435, 0.4991, 0.3065], ["O", 0.977, 0.1882, 0.5621], ["N", 0.9943, 0.0091, 0.4857], ["O", 0.2044, 0.3369, 0.5071], ["Dy", 0.1966, 0.4388, 0.3566], ["Al", 0.9292, 0.5484, 0.4266], ["O", 0.2888, 0.1216, 0.4543], ["N", 0.5202, 0.0921, 0.4208], ["Al", 0.3938, 0.75, 0.7922], ["O", 0.3813, 0.9005, 0.6188], ["O", 0.6622, 0.2199, 0.8767], ["O", 0.7928, 0.2872, 0.2578], ["O", 0.1899, 0.9271, 0.5335], ["O", 0.3375, 0.123, 0.6181], ["N", 0.9343, 0.4137, 0.5485], ["N", 0.5107, 0.744, 0.739], ["Dy", 0.6662, 0.7915, 0.6807], ["N", 0.746, 0.1446, 0.3608], ["O", 0.0077, 0.7041, 0.5914], ["Al", 0.9487, 0.9033, 0.8193], ["N", 0.3254, 0.5831, 0.8198], ["Dy", 0.4448, 0.787, 0.5637], ["Dy", 0.8007, 0.1672, 0.6965], ["O", 0.7416, 0.7648, 0.5051], ["N", 0.8249, 0.0081, 0.6549], ["Dy", 0.9144, 0.5032, 0.6258], ["O", 0.7208, 0.0812, 0.7699], ["Dy", 0.0883, 0.6343, 0.5243], ["N", 0.0814, 0.9416, 0.3414], ["Al", 0.106, 0.3234, 0.6976], ["O", 0.4728, 0.9159, 0.3174], ["O", 0.9304, 0.6239, 0.3655], ["Dy", 0.1575, 0.3962, 0.5912], ["N", 0.0885, 0.5409, 0.4426], ["O", 0.1509, 0.9341, 0.7055], ["O", 0.5063, 0.8958, 0.8277], ["O", 0.9756, 0.1721, 0.2934], ["O", 0.3947, 0.3043, 0.7001], ["N", 0.3366, 0.6755, 0.2347], ["N", 0.83, 0.8383, 0.7612], ["Al", 0.4832, 0.0919, 0.6171], ["N", 0.5573, 0.1426, 0.5509], ["Dy", 0.1739, 0.1246, 0.5311], ["Dy", 0.1759, 0.8962, 0.6205], ["O", 0.794, 0.1607, 0.4728], ["O", 0.5873, 0.4589, 0.7698], ["Al", 0.4966, 0.9351, 0.3873], ["N", 0.655, 0.6102, 0.4015], ["Al", 0.5308, 0.6804, 0.393], ["Al", 0.144, 0.5189, 0.8384], ["Dy", 0.793, 0.6243, 0.7561], ["Al", 0.4115, 0.1625, 0.4018], ["N", 0.1298, 0.2106, 0.6508], ["Dy", 0.2206, 0.8564, 0.327], ["Dy", 0.6146, 0.3589, 0.6913], ["O", 0.4594, 0.4344, 0.8759], ["O", 0.0937, 0.0436, 0.7944], ["O", 0.2549, 0.6501, 0.3246], ["Dy", 0.6134, 0.1659, 0.3057], ["Dy", 0.425, 0.5104, 0.749], ["O", 0.8038, 0.5497, 0.8372], ["Al", 0.721, 0.622, 0.471], ["O", 0.7609, 0.6357, 0.2849], ["Dy", 0.9945, 0.0017, 0.7117], ["O", 0.6954, 0.4327, 0.6101], ["Dy", 0.4027, 0.4251, 0.4653], ["O", 0.8816, 0.9976, 0.8505], ["N", 0.6393, 0.3728, 0.3249], ["O", 0.9745, 0.8127, 0.8719], ["O", 0.0447, 0.2404, 0.3964], ["N", 0.1405, 0.3742, 0.8771], ["O", 0.0742, 0.6726, 0.2592], ["Dy", 0.0844, 0.0635, 0.4108], ["Al", 0.8918, 0.125, 0.355], ["O", 0.3562, 0.1006, 0.3396], ["Al", 0.3181, 0.4375, 0.855], ["Al", 0.9758, 0.6612, 0.8471], ["Dy", 0.7491, 0.1303, 0.558], ["Al", 0.9941, 0.4829, 0.7264], ["O", 0.3079, 0.3518, 0.3135], ["Dy", 0.9459, 0.821, 0.5304], ["O", 0.2679, 0.3221, 0.7983], ["Dy", 0.3171, 0.6931, 0.6784], ["O", 0.6615, 0.598, 0.6795], ["O", 0.0886, 0.6173, 0.8682], ["O", 0.0772, 0.413, 0.2221], ["O", 0.5136, 0.6951, 0.6192], ["O", 0.8643, 0.9686, 0.3825], ["Al", 0.6503, 0.4254, 0.3929], ["Dy", 0.5696, 0.5361, 0.5942], ["O", 0.4751, 0.3361, 0.408], ["O", 0.5211, 0.6835, 0.324], ["O", 0.0014, 0.1901, 0.7399], ["N", 0.3598, 0.5715, 0.42], ["N", 0.8966, 0.6394, 0.4805], ["H", 0.084, 0.7229, 0.2281], ["H", 0.3698, 0.683, 0.1982], ["H", 0.1042, 0.404, 0.1878], ["H", 0.2656, 0.9725, 0.2137], ["H", 0.7123, 0.2312, 0.9088], ["H", 0.9413, 0.8194, 0.9055], ["H", 0.1105, 0.3634, 0.9144], ["H", 0.5998, 0.1254, 0.8732]]}, "structure_after_r2scan": {"lattice_angstrom": [[11.46, 0.0, 0.0], [-5.73, 9.924, 0.0], [0.0, 0.0, 25.936]], "sites_fractional": [["Mo", 0.1547, 0.7083, 0.0512], ["Se", 0.8209, 0.3736, 0.9875], ["Se", 0.8212, 0.3735, 0.1163], ["Mo", 0.3204, 0.0399, 0.0517], ["Se", 0.9862, 0.7058, 0.9881], ["Se", 0.9874, 0.7069, 0.1158], ["Mo", 0.1537, 0.2066, 0.0521], ["Se", 0.8205, 0.873, 0.9872], ["Se", 0.8198, 0.8721, 0.116], ["Mo", 0.3204, 0.54, 0.0513], ["Se", 0.9857, 0.2049, 0.9884], ["Se", 0.9857, 0.2058, 0.1158], ["Mo", 0.4864, 0.8732, 0.0511], ["Se", 0.1544, 0.5415, 0.9873], ["Se", 0.1547, 0.5429, 0.1147], ["Mo", 0.4869, 0.3736, 0.052], ["Se", 0.1537, 0.0405, 0.9876], ["Se", 0.1538, 0.0399, 0.116], ["Mo", 0.6546, 0.7061, 0.0511], ["Se", 0.3204, 0.3726, 0.988], ["Se", 0.32, 0.3741, 0.1162], ["Mo", 0.8193, 0.0383, 0.052], ["Se", 0.4871, 0.7061, 0.9868], ["Se", 0.4886, 0.7072, 0.1145], ["Mo", 0.6542, 0.207, 0.052], ["Se", 0.3204, 0.8742, 0.9867], ["Se", 0.3209, 0.8736, 0.1157], ["Mo", 0.8198, 0.5391, 0.052], ["Se", 0.4872, 0.2077, 0.9878], ["Se", 0.4872, 0.2066, 0.1161], ["Mo", 0.9867, 0.8736, 0.0519], ["Se", 0.6534, 0.5384, 0.9873], ["Se", 0.6539, 0.5402, 0.116], ["Mo", 0.9874, 0.3741, 0.0517], ["Se", 0.6539, 0.0397, 0.9878], ["Se", 0.6525, 0.039, 0.1159], ["O", 0.0355, 0.4402, 0.3071], ["Dy", 0.7678, 0.9353, 0.4632], ["O", 0.233, 0.6065, 0.5928], ["Al", 0.3096, 0.2458, 0.6403], ["O", 0.3647, 0.3777, 0.5952], ["N", 0.9913, 0.3657, 0.6706], ["O", 0.0175, 0.7186, 0.7821], ["Al", 0.955, 0.294, 0.2675], ["Dy", 0.3906, 0.9874, 0.4943], ["Dy", 0.6923, 0.8973, 0.8064], ["O", 0.098, 0.6427, 0.6936], ["Dy", 0.7088, 0.3704, 0.5234], ["O", 0.2421, 0.9621, 0.2487], ["N", 0.7635, 0.3763, 0.4337], ["Dy", 0.3004, 0.1583, 0.7628], ["O", 0.0381, 0.9691, 0.5984], ["Dy", 0.0367, 0.1971, 0.8201], ["O", 0.0434, 0.433, 0.7835], ["Dy", 0.0161, 0.3174, 0.4765], ["O", 0.5792, 0.8377, 0.4127], ["Al", 0.9794, 0.0824, 0.6133], ["Dy", 0.2132, 0.1114, 0.2933], ["Al", 0.1686, 0.5726, 0.2628], ["Dy", 0.8559, 0.495, 0.2948], ["O", 0.4751, 0.1714, 0.7942], ["N", 0.3191, 0.816, 0.7483], ["Al", 0.7148, 0.1963, 0.4216], ["Dy", 0.8645, 0.765, 0.3492], ["O", 0.3192, 0.8204, 0.4031], ["O", 0.6413, 0.925, 0.5326], ["Al", 0.2755, 0.6623, 0.4359], ["Dy", 0.5113, 0.0214, 0.7576], ["O", 0.8338, 0.4602, 0.7163], ["Dy", 0.5952, 0.3677, 0.8436], ["O", 0.2659, 0.4736, 0.6954], ["N", 0.5969, 0.1434, 0.6755], ["Al", 0.1514, 0.7856, 0.7378], ["Al", 0.4247, 0.738, 0.2959], ["N", 0.5905, 0.4789, 0.5116], ["O", 0.3195, 0.7541, 0.4978], ["Dy", 0.5486, 0.4899, 0.3087], ["O", 0.98, 0.1811, 0.5621], ["N", 0.9961, 0.9989, 0.4844], ["O", 0.2061, 0.3264, 0.5065], ["Dy", 0.2019, 0.4291, 0.3557], ["Al", 0.9324, 0.5416, 0.4272], ["O", 0.2915, 0.1116, 0.4538], ["N", 0.5259, 0.0832, 0.4208], ["Al", 0.3986, 0.7445, 0.7915], ["O", 0.3868, 0.8964, 0.6158], ["O", 0.6406, 0.1911, 0.8755], ["O", 0.7987, 0.2814, 0.2559], ["O", 0.1934, 0.918, 0.5332], ["O", 0.342, 0.1172, 0.6181], ["N", 0.9378, 0.4081, 0.5486], ["N", 0.5173, 0.7409, 0.7396], ["Dy", 0.6713, 0.7851, 0.6815], ["N", 0.7577, 0.1473, 0.3608], ["O", 0.0089, 0.6984, 0.5912], ["Al", 0.9501, 0.9009, 0.8191], ["N", 0.331, 0.5767, 0.8187], ["Dy", 0.4487, 0.7794, 0.5638], ["Dy", 0.8062, 0.1611, 0.6957], ["O", 0.7423, 0.7575, 0.5049], ["N", 0.8311, 0.0019, 0.655], ["Dy", 0.9188, 0.4971, 0.6252], ["O", 0.7246, 0.0731, 0.7689], ["Dy", 0.0919, 0.6304, 0.5242], ["N", 0.085, 0.9314, 0.3415], ["Al", 0.1109, 0.3176, 0.6969], ["O", 0.477, 0.908, 0.3181], ["O", 0.9362, 0.6171, 0.3656], ["Dy", 0.16, 0.3884, 0.5905], ["N", 0.0911, 0.5338, 0.4434], ["O", 0.1538, 0.9276, 0.7055], ["O", 0.5082, 0.8927, 0.8274], ["O", 0.9821, 0.1683, 0.2934], ["O", 0.4002, 0.3015, 0.6986], ["N", 0.3395, 0.6747, 0.2343], ["N", 0.8337, 0.8324, 0.7614], ["Al", 0.4877, 0.087, 0.6158], ["N", 0.5628, 0.1405, 0.5497], ["Dy", 0.176, 0.1139, 0.5295], ["Dy", 0.1805, 0.8893, 0.6199], ["O", 0.7991, 0.1535, 0.4729], ["O", 0.5893, 0.4497, 0.7702], ["Al", 0.4975, 0.9243, 0.3879], ["N", 0.6565, 0.599, 0.4009], ["Al", 0.533, 0.6705, 0.3932], ["Al", 0.1498, 0.514, 0.8381], ["Dy", 0.7947, 0.6151, 0.7561], ["Al", 0.4156, 0.1515, 0.4016], ["N", 0.1349, 0.2049, 0.6506], ["Dy", 0.2209, 0.843, 0.3293], ["Dy", 0.6182, 0.3517, 0.6909], ["O", 0.461, 0.4223, 0.877], ["O", 0.0967, 0.0388, 0.7945], ["O", 0.2595, 0.642, 0.3246], ["Dy", 0.6225, 0.1603, 0.306], ["Dy", 0.431, 0.5051, 0.7476], ["O", 0.8035, 0.5377, 0.8379], ["Al", 0.7234, 0.6152, 0.4709], ["O", 0.7649, 0.6282, 0.2857], ["Dy", 0.9974, 0.9951, 0.7111], ["O", 0.6981, 0.4283, 0.6108], ["Dy", 0.4045, 0.4125, 0.4652], ["O", 0.8851, 0.9951, 0.8507], ["N", 0.6454, 0.3636, 0.3257], ["O", 0.9782, 0.8043, 0.8681], ["O", 0.051, 0.235, 0.3967], ["N", 0.1478, 0.3707, 0.8772], ["O", 0.0769, 0.6658, 0.2594], ["Dy", 0.0888, 0.0587, 0.4102], ["Al", 0.8992, 0.1214, 0.3548], ["O", 0.3611, 0.0886, 0.3393], ["Al", 0.3236, 0.4305, 0.8536], ["Al", 0.9774, 0.6486, 0.8451], ["Dy", 0.7539, 0.1243, 0.5578], ["Al", 0.9985, 0.4774, 0.7256], ["O", 0.3118, 0.3397, 0.3147], ["Dy", 0.9456, 0.8127, 0.5311], ["O", 0.2738, 0.3149, 0.7972], ["Dy", 0.3218, 0.6847, 0.6769], ["O", 0.6625, 0.59, 0.6816], ["O", 0.0902, 0.6079, 0.8696], ["O", 0.087, 0.4083, 0.2216], ["O", 0.5154, 0.6884, 0.6214], ["O", 0.8697, 0.9639, 0.3818], ["Al", 0.6537, 0.4158, 0.3937], ["Dy", 0.5729, 0.5307, 0.5944], ["O", 0.4784, 0.3247, 0.4079], ["O", 0.5212, 0.6716, 0.324], ["O", 0.0061, 0.1843, 0.7392], ["N", 0.3619, 0.5605, 0.4204], ["N", 0.9004, 0.6361, 0.4798], ["H", 0.0965, 0.7314, 0.2326], ["H", 0.3735, 0.6829, 0.198], ["H", 0.1369, 0.3908, 0.1961], ["H", 0.296, 0.9591, 0.2209], ["H", 0.6981, 0.194, 0.9033], ["H", 0.9506, 0.8113, 0.9025], ["H", 0.1144, 0.3555, 0.914], ["H", 0.5847, 0.0958, 0.8666]]}, "definitions": "The barrier for holes is the channel's valence edge less the insulator's, and that for electrons is the insulator's conduction edge less the channel's. By our own rule, the glass's valence edge passes over one filled level for every 20 anions, which in oxides usually puts it 0.2 to 0.7 eV under the highest, and with nitrogen can put it further. Its conduction edge passes over up to as many empty levels that are spread over fewer than ten atoms.", "run_times": ["r²SCAN and HSE06 on the channel in our DFT code, 2 runs (3 to 12 atoms): 10 to 58 s each on 16 vCPUs (AMD EPYC).", "melt, quench and vibrations of the glass with PET-MAD, 6 runs (108 atoms): 2,510 to 3,052 s each on 4 vCPUs (AMD EPYC).", "r²SCAN relaxation of the glass in our DFT code, 6 runs (108 atoms): 122 to 283 s each on 16 vCPUs (AMD EPYC).", "levels of the glass in our DFT code, once with HSE06 and twice with dielectric-dependent PBE0, 6 runs (108 atoms): 215 to 711 s each on 16 vCPUs (AMD EPYC, Intel Xeon).", "melt and quench of the film with PET-MAD, 16 runs (143 atoms): 2,087 to 2,747 s each on 4 vCPUs (AMD EPYC).", "relaxation of the sheet on the film with PET-MAD and D3, 16 runs (179 atoms): 453 to 645 s each on 4 vCPUs (AMD EPYC).", "r²SCAN+rVV10 relaxation of the stack in our DFT code, 16 runs (179 atoms): 103 to 230 s each on 16 vCPUs (AMD EPYC, Intel Xeon)."]}